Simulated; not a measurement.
{"formula": "BaFeRhO6", "space_group": "P312", "property": "lattice thermal conductivity", "of": {"temperature_K": 600}, "method": {"name": "the phonons' Boltzmann equation with three-phonon, four-phonon and isotope scattering but none by spins, and wave-like tunnelling between branches, on forces from r²SCAN+U", "program": "The DFT code, phono3py 4.13 and FourPhonon 1.3, with our own scripts for the force constants", "known_error": "In our test of r²SCAN near 300 K on 44 crystals that are bonded in three dimensions, it lay typically 13% above single crystals' measured values and 50% above polycrystals', and one in ten was off by a factor of 2. None of those was a metal or a magnet, or held hydrogen."}, "notes": ["The crystal is taken as perfectly ordered, and any mixing of its elements on one kind of site, as in a solid solution, would usually lower the conductivity, and greatly if their masses differ widely.", "The conductivity is a mean over directions, for the perfect lattice as it is at 0 K, whether or not that survives to this temperature.", "The force constants were fitted to the forces in 78 randomly displaced supercells, with Born charges found by perturbation theory with PBEsol+U, on the crystal as relaxed in that, with a U of 3.5 eV on Fe and 3.5 eV on Rh.", "The forces are those of the antiferromagnetic state that was calculated, at 0 K. Heat that the spins carry is left out, and so is their scattering of phonons. That scattering would lower the lattice's part, above all where the spins are disordered. In our test at 300 K, MnF₂, MnO and MnTe, and NiO and Fe₂O₃ with a U, came out at 0.7 to 1.4 times their measured conductivities, but Cr₂O₃ at 3.4 times.", "The strongest bonds set the cubic forces' share, which says little of a loosely held atom.", "The carriers' medians are weighted by the heat that each mode carries, and that of the free path needn't be the product of the other two. These medians follow whichever modes still carry the heat, so more scattering can raise them.", "The carriers' speed along a direction is only its part that way, and the figures that name no direction are of the mean.", "Branches are counted from the lowest at each wavevector.", "The phonons' mesh has 1,089 wavevectors, and a listed mode's share of the heat is that of all its equivalent wavevectors together. The modes nearest Γ also stand for the longer waves that the mesh misses, so their shares, and those of the lowest frequencies, depend on the mesh.", "Tunnelling between branches is in the conductivity, and is left out of the shares of the heat and of the medians.", "The heat capacity and the diffusivity too are the vibrations' alone.", "Wavevectors q are in the reciprocal axes of the conventional cell.", "The remaining notes are on the crystal's structure and ground state.", "r²SCAN+U can choose the wrong magnetic order, or give one to a crystal that really has none."], "caution": "Some of these results are doubtful; see the notes after them.", "structure": {"cell": {"a": 5.095, "c": 5.671}, "sites": [["Ba", "1a", 0, 0, 0], ["Fe", "1d", "1/3", "2/3", 0.5], ["Rh", "1f", "2/3", "1/3", 0.5], ["O", "6l", 0.0119, 0.3965, 0.6872]], "relaxed_in": "r²SCAN+U (U = 2.5 eV on Fe)", "starting_structure": "a calculated one from the Alexandria database"}, "values": {"conductivity_W_per_m_K": 2.9, "conductivity_by_axis_W_per_m_K": {"a": 3.5, "b": 3.5, "c": 1.6}, "isotopically_pure_conductivity_W_per_m_K": 2.9, "conductivity_in_100_nm_grains_W_per_m_K": 2.5, "conductivity_by_axis_within_one_100_nm_grain_W_per_m_K": {"a": 3.1, "b": 3.1, "c": 1.3}, "frequency_below_which_heat_is_carried_in_100_nm_grains_cm-1": {"50%": 71, "90%": 283}, "percent_of_heat_by_the_lowest_three_branches_in_100_nm_grains": 59, "lattice_thermal_diffusivity_mm2_per_s": 1.1, "isochoric_heat_capacity_MJ_per_m3_K": 2.72, "heat_carriers": {"median_free_path_nm": 7.2, "median_speed_km_per_s": 2.7, "median_lifetime_ps": 3.4, "percent_of_heat_capacity_that_carries_half_the_heat": 2.8}, "heat_carriers_along_the_best_direction": {"median_speed_km_per_s": 2.1, "median_lifetime_ps": 2.9, "percent_of_heat_capacity_that_carries_half_the_heat": 2.0}, "heat_carriers_along_the_worst_direction": {"median_speed_km_per_s": 1.9, "median_lifetime_ps": 5.9, "percent_of_heat_capacity_that_carries_half_the_heat": 0.45}, "frequency_below_which_heat_is_carried_cm-1": {"50%": 65, "90%": 268}, "percent_of_heat_by_frequency_cm-1": {"0 to 50": 34, "50 to 100": 33, "100 to 150": 9, "150 to 200": 10, "200 to 250": 2, "250 to 300": 6, "300 to 350": 1, "over 350": 5}, "percent_of_heat_by_branch": {"1": 21, "2": 21, "3": 21, "4": 2, "5": 3, "6": 10, "7 to 27": 21}, "modes_that_carry_the_most_heat": [{"branch": 3, "at": "q = (1/11, 0, 0)", "equivalent_wavevectors": 6, "frequency_cm-1": 41, "speed_km_per_s": 5.6, "lifetime_ps": 15, "percent_of_heat": 6.0}, {"branch": 3, "at": "q = (1/11, 0, 1/9)", "equivalent_wavevectors": 12, "frequency_cm-1": 49, "speed_km_per_s": 5.2, "lifetime_ps": 6.3, "percent_of_heat": 3.7}, {"branch": 2, "at": "q = (1/11, 0, 1/9)", "equivalent_wavevectors": 12, "frequency_cm-1": 28, "speed_km_per_s": 2.8, "lifetime_ps": 18, "percent_of_heat": 3.1}, {"branch": 1, "at": "q = (1/11, 0, 1/9)", "equivalent_wavevectors": 12, "frequency_cm-1": 24, "speed_km_per_s": 3.4, "lifetime_ps": 10, "percent_of_heat": 2.7}, {"branch": 3, "at": "q = (0, 0, 1/9)", "equivalent_wavevectors": 2, "frequency_cm-1": 30, "speed_km_per_s": 4.4, "lifetime_ps": 23, "percent_of_heat": 2.0}, {"branch": 3, "at": "q = (1/11, 0, 2/9)", "equivalent_wavevectors": 12, "frequency_cm-1": 65, "speed_km_per_s": 3.8, "lifetime_ps": 4.8, "percent_of_heat": 1.2}, {"branch": 2, "at": "q = (1/11, 0, 2/9)", "equivalent_wavevectors": 12, "frequency_cm-1": 45, "speed_km_per_s": 2.8, "lifetime_ps": 8.7, "percent_of_heat": 1.1}, {"branch": 2, "at": "q = (1/11, 1/11, 0)", "equivalent_wavevectors": 6, "frequency_cm-1": 36, "speed_km_per_s": 3.0, "lifetime_ps": 12, "percent_of_heat": 1.0}], "heat_capacity_weighted_anharmonic_linewidth_percent_of_frequency": 3.5, "cubic_forces_at_classical_thermal_displacements_percent_of_harmonic": 22, "four_phonon_percent_of_heat_carrying_phonons_scattering": 12, "tunnelling_percent_of_conductivity": 12}, "ground_state": {"method": "r²SCAN+U", "program": "dft", "energy_above_hull_meV_per_atom": 84, "magnetic_order": "antiferromagnetic"}, "notes_on_the_results": {"notes": ["The conductivity would be 14% higher without four-phonon scattering, and unchanged in the relaxation-time approximation.", "Our own correction for the longest sound waves, which phono3py's mesh samples poorly, gives 7% of the conductivity.", "The grains' walls are taken to scatter every phonon. The conductivity in grains includes 0.34 W/(m K) of tunnelling, which was calculated again with the walls' scattering added to the modes' widths. The values by axis within one grain include tunnelling.", "Tunnelling isn't calculated again for the mean values without four-phonon scattering and with one isotope of each element, but is held at 0.34 W/(m K).", "By the fitted force constants, the lowest optical mode at Γ is 92 cm⁻¹, moving the atoms mostly perpendicular to c, with 65% of its kinetic energy on Ba, 14% on Rh and 14% on O; and the lowest mode of the waves that double the cell, at L, is 37 cm⁻¹, moving the atoms mostly perpendicular to c, with 38% of its kinetic energy on Ba, 31% on O, 21% on Rh and 11% on Fe. Under 40 cm⁻¹ the fit can be off by tens of cm⁻¹, and can hide a weak instability. A mode can be low because its atoms are heavy, so these shares needn't show which atom is held most loosely.", "A separate calculation of its harmonic spectrum, by frozen waves, found no imaginary mode at its own wavevectors.", "The remaining notes are on the crystal's structure and ground state.", "The crystal's relaxation began in space group C2 with 9 atoms in the primitive cell, and ended within 0.03 Å of the higher symmetry of space group P312.", "The crystal has moments on Rh, which has no U, and in our tests on such compounds the gap in r²SCAN+U was typically a third of HSE06's.", "The ground state leaves out spin–orbit coupling, which is strong on Rh, and can change or remove the moments, and with them the order and any gap."]}, "run_times": {"this_property": ["Drawing of randomly displaced supercells: 1 s on 4 vCPUs (AMD EPYC).", "r²SCAN+U single point, 82 runs (spin-polarised): from 14 s (54 atoms, 2×2×2 k-mesh) to 1.7 min (90 atoms, 2×2×2 k-mesh) on 16 vCPUs (AMD EPYC), summing to 62 min.", "PBEsol+U single point, 4 runs (18 atoms, spin-polarised): from 11 s (24 k-points, light settings) to 20 s (42 k-points) on 4 vCPUs (AMD EPYC), summing to 61 s.", "PBEsol+U single point (18 atoms, 192 k-points, spin-polarised): 18 s on 16 vCPUs (AMD EPYC).", "PBEsol+U search for the lowest filling of the orbitals, 2 runs (18 atoms, 12 k-points, spin-polarised, light settings): 11 to 23 s each on 4 vCPUs (AMD EPYC).", "PBEsol+U relaxation, 2 runs (18 atoms, spin-polarised): 19 s (108 k-points, 6 steps) and 19 s (144 k-points, 2 steps) on 16 vCPUs (AMD EPYC).", "PBEsol+U single point with band energies, 2 runs (18 atoms, 144 k-points, spin-polarised): 20 s (bands at 17 k-points) and 55 s (bands at 151 k-points) on 16 vCPUs (AMD EPYC).", "PBEsol+U DFPT permittivity and Born charges with their ground state (18 atoms, 144 k-points, further k-points of its own for the field's response, spin-polarised): 91 s on 16 vCPUs (AMD EPYC).", "phono3py and FourPhonon, phonon Boltzmann transport with three-phonon scattering and randomly sampled four-phonon processes, after a fit of force constants to given forces (9 atoms, 1,089 three-phonon q-points): 4.2 min on 16 vCPUs (AMD EPYC).", "Together these used 19 vCPU-hours."]}}